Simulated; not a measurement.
{"fragment": "acac", "formula": "C5H7O2", "abbreviations": {"acac": "acetylacetonate, C5H7O2"}, "face": "CoSi(100)", "about": "Part of a network of reactions for the thermal atomic layer deposition of CoSi on itself. The slab was cut from the crystal at rev-vdW-DF2's lattice (a = 4.419 Å), and is 7.5 Å thick, with its lowest 50% of atoms held and Co and Si outermost. In rev-vdW-DF2 it had the lowest surface energy, by only 1 to 3%, of 29 endings of 6 low-index faces that aren't polar, each in its smallest cell, at chemical potentials midway between those of the film's equilibria with its two neighbouring solids. In rev-vdW-DF2's tests of this slab with Cl, CO and an adatom, a finer k-mesh than the energies' moved an energy of adsorption by up to 0.008 eV (0.5%), a wider cell (where the site was the same) by 0.005 eV (0.3%), and more held layers by 0.01 eV (0.7%), where the percentages are of those energies' mean size. The clean slab has no moment in rev-vdW-DF2, but r²SCAN+rVV10 has a magnetic state that is 20 meV an atom lower, which isn't used.", "method": "Plane-wave PAW DFT. rev-vdW-DF2 made the structures and vibrations, from starts that learned potentials proposed, and r²SCAN+rVV10, optB88-vdW and RPBE are single points on those structures. optB88-vdW is close kin to rev-vdW-DF2, so their agreement shows little, and RPBE has no dispersion, so it binds large fragments too weakly. A star marks what is adsorbed. Each fragment is alone in its cell on a clean face, where a film that grows is crowded and rough. Energies are electronic, with no zero-point energy unless they say so. The slab is Co48Si48, with its lowest 48 atoms held, in a cell of 1.17 nm² by 25 Å, with a dipole correction. Its k-mesh is 2×2 shifted for structures and 3×3 for energies, which are extrapolated from a Gaussian smearing of 0.2 eV. Each energy had a search for lower electronic states. rev-vdW-DF2's also tested for a magnet, and the other methods have spin only where it found one. Free molecules and solids were relaxed in rev-vdW-DF2 too, in cells and meshes of their own, and each method has one cutoff for them and the slab. Atoms count as bonded within 1.22 times the sum of their covalent radii plus 0.1 Å, and hollows of different stacking aren't told apart. Wavenumbers are with the slab held still, so by the reduced mass the stretch of a bond to one of its atoms is too low, by up to about half where that atom is much the lighter.", "search": "The learned potential PET-MAD relaxed 112 starts, which were made by docking it at random sites. It then tried 96 changes to the lowest. Another learned potential relaxed 144 more starts. DFT relaxed 5 of the proposed structures.", "known_errors": ["Against 9 binding energies of H, O and small molecules on Ru, Rh and Ir, derived from measurements, the mean absolute error was 0.33 eV (29% of the mean size) in rev-vdW-DF2, 0.49 (43%) in r²SCAN+rVV10, 0.33 (29%) in optB88-vdW and 0.29 (25%) in RPBE. In rev-vdW-DF2, all of them were too strong. RPBE's error is mostly that of NH₃ and two alkanes, which it binds too weakly or not at all. In rev-vdW-DF2, 7 differences between them of over 0.2 eV (0.61 on average) were 25% off, and 100% had the right sign. So rev-vdW-DF2 missed our pass mark (0.2 eV and 25%, with differences under 50% off and 85% right in sign). Trends between faces are barely tested. No measured case had a halogen, a precursor or a large ligand, or was on Mo or a compound.", "A random 75 early fragments were searched again, about three times as hard and from another seed. In rev-vdW-DF2 that found a state over 0.1 eV lower (3% of a mean formation energy) in 6 of them, by at most 0.8 eV. The larger ones among them had had about 50 to 65 starts on PET-MAD, where later ones have 112."], "formation_energy_eV": {"reaction": "5 CH4(g) + 2 H2O(g) → acac* + 8.5 H2(g)", "rev-vdW-DF2": 3.6, "r²SCAN+rVV10": 4.05, "optB88-vdW": 3.46, "RPBE": 5.94, "range": "2.48 eV, 58% of their mean size (0.59 eV without RPBE)", "signs": "agree"}, "in_rev-vdW-DF2": {"bonded": "O to 1 Si (×2); C to 1 Co (×2)", "bonds_to_the_slab_Å": {"O6–Si(s)": [1.82], "C7–Co(s)": [2.1], "C9–Co(s)": [2.1], "O14–Si(s)": [1.71]}, "own_bonds_Å": {"C1–C5": 1.49, "C5–O6": 1.33, "C5–C7": 1.41, "C7–C9": 1.46, "C9–C10": 1.51, "C9–O14": 1.41}, "bader_charge_e": -1.44, "bader_charges_e": {"C1": 0.01, "C5": 0.64, "O6": -1.29, "C7": -0.11, "C9": 0.37, "C10": 0.02, "O14": -1.3}, "work_function_eV": {"clean": 4.79, "with_it": 4.27}, "d_band_centre_of_the_bonded_atoms_when_clean_eV": -1.05, "largest_move_of_a_slab_atom_Å": 0.18, "poses_and_their_eV_above_it_on_the_structures_mesh": [["O to 1 Si (×2); C to 1 Co (×2)", 0.0], ["C to 1 Co (×2); O to 1 Si (×2)", 0.14], ["C to 1 Co (×3); O to 1 Si (×2)", 0.31], ["C to 1 Co (×3); O to 1 Si (×2)", 0.47]], "structure_Å": "C1 0.00 0.00 3.13; H2 0.02 0.86 2.43; H3 0.98 -0.09 3.62; H4 -0.78 0.23 3.87; C5 -0.38 -1.22 2.37; O6 -1.62 -1.21 1.89; C7 0.53 -2.27 2.13; H8 1.54 -2.14 2.51; C9 0.10 -3.62 1.77; C10 -1.16 -4.18 2.38; H11 -0.91 -4.49 3.41; H12 -1.48 -5.10 1.85; H13 -2.00 -3.47 2.41; O14 1.10 -4.60 1.77; Si(s) -1.66 -1.45 0.09; Co(s) 0.45 -2.48 0.04; Si(s) 1.60 -4.67 0.14"}, "run_times": ["a search for a fragment's poses with the learned potential PET-MAD (110 atoms): 1,300 s on 16 vCPUs (AMD EPYC).", "relaxations with a learned potential, and not DFT (110 atoms): 34 s on one shared H100.", "rev-vdW-DF2 relaxation of a slab, 6 runs (96 to 110 atoms): 26 to 297 s each on 16 vCPUs (AMD EPYC).", "rev-vdW-DF2 single point on a slab, with a search for lower electronic states, 3 runs (96 to 110 atoms): 18 to 623 s each on 16 vCPUs (AMD EPYC).", "r²SCAN+rVV10 single point on a slab, with a search for lower electronic states, 2 runs (96 to 110 atoms): 173 to 265 s each on 16 vCPUs (AMD EPYC).", "optB88-vdW single point on a slab, with a search for lower electronic states, 2 runs (96 to 110 atoms): 42 to 89 s each on 16 vCPUs (AMD EPYC).", "RPBE single point on a slab, with a search for lower electronic states, 2 runs (96 to 110 atoms): 36 to 75 s each on 16 vCPUs (AMD EPYC).", "rev-vdW-DF2 force constants of an adsorbate by finite differences in the DFT code, 3 runs (110 atoms): 749 to 834 s each on 16 vCPUs (AMD EPYC)."]}